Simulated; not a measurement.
{"formula": "ScVRh4Ga2", "space_group": "P4/mmm", "property": "Bader charges", "method": {"name": "r²SCAN, with Bader's analysis of the density", "program": "our DFT code", "known_error": "In our tests on over 100 crystals, our DFT code's and VASP's mean charges of an element differed by 0.01 e in the median, and by about 0.3 e at most, in perchlorates, where our DFT code's match a calculation with all the electrons."}, "notes": ["Sites are numbered by element in the order of the structure's list, and are given only where an element's atoms differ by 0.05 e or more.", "A Bader charge is not an oxidation state: in a salt it's usually smaller, and in an alloy it also counts how the atoms share the space.", "Our own script averages the atoms' charges, and gives any maximum of the density on a bond between two like atoms of a non-metal or metalloid to those atoms.", "The remaining notes are on the crystal's structure and ground state.", "r²SCAN can give a metal moments that are too large, or that the real one lacks, and can choose the wrong order."], "caution": "Some of these results are doubtful; see the notes after them.", "values": {"mean_charges_e": null}, "structure": {"cell": {"a": 4.314, "c": 6.12}, "sites": [["Sc", "1a", 0, 0, 0], ["V", "1d", 0.5, 0.5, 0.5], ["Rh", "4i", 0, 0.5, 0.2582], ["Ga", "1b", 0, 0, 0.5], ["Ga", "1c", 0.5, 0.5, 0]], "relaxed_in": "r²SCAN", "starting_structure": "a calculated one from the Open Quantum Materials Database"}, "ground_state": {"method": "r²SCAN", "program": "our DFT code", "energy_above_hull_meV_per_atom": 20, "magnetic_order": "ferromagnetic", "kind_of_order_is_decided_in_this_method": false}, "notes_on_the_results": {"notes": ["A run for this analysis departs from the ground state's: a moment differs by 0.24 μB. So one of the two isn't converged, or they are in different states. For that reason its figures, which follow, don't count as the crystal's values.", "Bader charges, in e, as each element's mean: Sc +1.56, V +1.23, Rh −0.89 and Ga +0.39.", "Where an element's atoms differ, their charges by site are: Ga1 +0.46 and Ga2 +0.32.", "The atoms' regions have mean volumes, in Å³, of: Sc 9.2, V 9.5, Rh 17.7 and Ga 12.2.", "The remaining notes are on the crystal's structure and ground state.", "Started from a learned potential's guess instead, DFT relaxes the crystal into another form, with space group P4/mmm and 14.26 Å³ per atom, which is 6 meV per atom lower, and which the energy above the hull doesn't count."]}, "run_times": {"this_property": ["Our DFT code, r²SCAN single point with Bader charges (8 atoms, 864 k-points, spin-polarised): 88 s on 4 vCPUs (AMD EPYC)."]}}